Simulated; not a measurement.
{"formula": "RbCaMnBr5", "space_group": "C2/c", "property": "effective masses", "method": {"name": "r²SCAN+U+rVV10 without spin–orbit coupling or phonons, as the bare bands' conductivity masses, averaged over each edge's carriers at 300 K", "program": "The DFT code and BoltzTraP2 26.3.1"}, "notes": ["A carrier's mass is the harmonic mean over directions.", "The distance to the next band is the least at one k-point, among the states within 0.1 eV of the edge.", "The moments are held in their order, which a real crystal may have lost at 300 K. Another order, even of nearly the same energy, can halve or double a heavy mass.", "Values are capped at 50 mₑ. A heavier mass is only rough, and the interpolation's noise can make it far too light.", "These masses can depend strongly on the U, and with the same U two codes differed by a quarter in one of our tests. Real carriers in such a crystal may hop as small polarons, which are left out.", "The remaining notes are on the crystal's structure and ground state.", "In our tests on five chlorides and bromides, the gap in r²SCAN with a U was up to 1.5 eV too narrow.", "r²SCAN+U+rVV10 can choose the wrong magnetic order, or give one to a crystal that really has none."], "caution": "Some of these results are doubtful; see the notes after them.", "structure": {"cell": {"a": 9.366, "b": 12.659, "c": 10.177, "beta": 112.15}, "sites": [["Rb", "4e", 0, 0.3501, 0.25], ["Ca", "4a", 0, 0, 0], ["Mn", "4e", 0, 0.6838, 0.25], ["Br", "4e", 0, 0.0868, 0.25], ["Br", "8f", 0.1216, 0.2075, 0.6142], ["Br", "8f", 0.1821, 0.4303, 0.9465]], "relaxed_in": "r²SCAN+U+rVV10 (U = 1.7 eV on Mn)", "starting_structure": "a calculated one from the Alexandria database"}, "values": {"electron_mass_mₑ": 1.6, "electron_masses_by_direction_mₑ": {"at 10° from the normal to the ab plane": 1.4, "at 10° from a": 1.7, "along b": 1.9}, "electron_density_of_states_mass_mₑ": 0.97, "effective_density_of_conduction_states_at_300_K_per_cm3": 2.4e+19, "distance_to_the_next_conduction_band_of_its_spin_eV": 0.03, "hole_mass_mₑ": 4.0, "hole_masses_by_direction_mₑ": {"at 12° from the normal to the bc plane": 1.8, "at 12° from c": 5.3, "along b": "over 50"}, "hole_density_of_states_mass_mₑ": 3.6, "effective_density_of_valence_states_at_300_K_per_cm3": 1.7e+20, "distance_to_the_next_valence_band_of_its_spin_eV": 0.01}, "ground_state": {"method": "r²SCAN+U+rVV10", "program": "dft", "energy_above_hull_meV_per_atom": 54, "magnetic_order": "antiferromagnetic", "kind_of_order_is_decided_in_this_method": false}, "notes_on_the_results": {"notes": ["Holes: 1.84 mₑ at 12° from the normal to the bc plane, 5.27 at 12° from c and 81 along b, with a harmonic mean of 4.02. Their density-of-states mass, with all bands and valleys, is 3.57 mₑ. At the edge's own wavevector, the next band of its spin lies 0.13 eV lower. Among the states within 0.1 eV of the edge, that vertical distance falls to about 0.01 eV.", "The magnetic cell is twice as large as the crystal's primitive cell. That folds the bands, so the next band can be the same one, brought from another wavevector.", "The remaining notes are on the crystal's structure and ground state.", "The magnetic order is undecided, since the lowest states are too close to rank with confidence.", "The gap depends on the order: in r²SCAN+U+rVV10 and on the same k-points, another state, with a net moment of 5.0 μB per formula unit, has a gap that is 0.26 eV narrower."], "on_the_method": {"known_error": "We have no test on magnets or on bands as narrow as its holes', whose masses depend strongly on the functional and the U, and whose real carriers often hop as small polarons."}}, "run_times": {"this_property": ["r²SCAN+U+rVV10 single point with band energies, 8 runs (32 atoms, 48 k-points, spin-polarised): from 42 s (bands at 25 k-points) to 5.1 min (bands at 160 k-points) on 16 vCPUs, summing to 28 min.", "BoltzTraP2, band interpolation and Boltzmann transport (32 atoms, 42 bands, 308 irreducible k-points): 13 s on 4 vCPUs (AMD EPYC).", "Together these used 7.4 vCPU-hours."]}}